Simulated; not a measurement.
{"material": "amorphous Si₉₁Mg₉ oxynitride with 82% N", "nominal_atomic_percent": {"Mg": 3.82, "N": 47.17, "O": 10.36, "Si": 38.65}, "how_its_cells_were_made": "The learned potential PET-MAD-S 1.6 cooled 6 melts of about 100 atoms (starting temperature 3600 to 4200 K) at 80 to 93 K/ps, with its pressure corrected to DFT's, to 45% of their starting temperature, and then to 300 K in a few ps. VASP, in r²SCAN+rVV10 without spin, then relaxed each glass's atoms and volume at 0 K. Springs kept the hot anions from pairing. So fast a quench leaves more disorder than a real glass has, and the composition may really crystallise or unmix.", "cell": "Number 3 of 6. One cell's values scatter about the glass's.", "atoms_in_the_cell": {"Mg": 4, "N": 48, "O": 10, "Si": 39}, "structure": {"method": "A learned potential's quench, last relaxed in r²SCAN+rVV10 by our DFT code.", "cubic_cell_side_angstrom": 10.392, "positions_angstrom": {"Mg": [[4.54, 8.67, 10.32], [5.5, 3.64, 3.17], [3.53, 5.67, 9.54], [0.76, 2.31, 3.47]], "N": [[7.42, 3.72, 0.29], [4.74, 3.94, 1.26], [10.24, 2.56, 9.77], [0.3, 7.81, 0.08], [3.34, 1.65, 1.23], [0.51, 10.28, 8.79], [5.71, 8.53, 2.28], [7.78, 3.83, 3.04], [6.51, 6.54, 4.24], [8.11, 1.53, 9.21], [1.55, 2.48, 5.28], [8.07, 9.07, 0.71], [2.7, 5.1, 5.09], [7.61, 0.31, 5.93], [8.35, 6.63, 9.66], [3.69, 2.85, 3.71], [4.19, 8.47, 4.76], [9.92, 1.72, 7.02], [5.64, 0.13, 0.59], [10.28, 8.88, 3.1], [0.15, 4.63, 3.86], [0.14, 7.07, 7.56], [5.07, 2.3, 9.27], [1.49, 3.71, 1.44], [3.35, 10.18, 9.52], [2.77, 3.64, 9.65], [8.34, 8.91, 8.04], [1.23, 7.46, 5.15], [9.19, 2.11, 4.37], [7.86, 0.15, 2.69], [1.64, 6.21, 2.65], [4.36, 6.47, 3.1], [2.24, 1.7, 7.85], [8.89, 7.64, 5.41], [6.12, 7.69, 9.31], [6.8, 6.04, 1.38], [2.8, 8.73, 2.34], [3.72, 3.66, 6.83], [4.71, 0.66, 5.96], [9.54, 5.37, 1.38], [7.48, 6.5, 7.06], [5.55, 5.14, 9.26], [0.58, 5.26, 9.62], [4.84, 6.28, 6.4], [5.74, 8.64, 6.79], [2.46, 6.23, 7.66], [2.63, 9.16, 7.05], [0.32, 10.31, 1.19]], "O": [[6.24, 0.12, 8.3], [0.76, 4.1, 7.3], [3.51, 6.96, 0.54], [4.53, 0.28, 3.22], [8.42, 4.82, 5.44], [6.5, 2.01, 4.13], [1.89, 0.66, 3.22], [10.2, 9.96, 5.48], [8.94, 2.1, 1.66], [6.53, 2.41, 6.94]], "Si": [[1.69, 7.69, 6.84], [7.76, 6.33, 5.38], [4.29, 9.46, 6.18], [1.04, 2.52, 6.82], [6.19, 1.35, 5.65], [5.96, 7.12, 7.49], [1.34, 9.65, 2.47], [9.79, 1.29, 8.65], [7.04, 9.67, 7.17], [3.42, 1.39, 2.93], [1.42, 5.92, 4.35], [2.96, 3.33, 5.16], [10.2, 8.48, 4.74], [5.99, 6.87, 2.61], [4.3, 9.09, 3.18], [9.01, 3.91, 4.28], [6.67, 6.18, 10.0], [4.86, 6.9, 4.77], [0.49, 9.37, 10.2], [9.21, 9.67, 1.93], [7.82, 8.29, 9.58], [3.02, 7.01, 2.09], [4.31, 0.88, 0.02], [7.93, 4.76, 1.61], [3.52, 2.77, 8.27], [0.87, 5.57, 7.99], [8.65, 2.52, 0.11], [9.88, 6.36, 10.37], [0.58, 4.97, 2.22], [7.97, 1.86, 3.11], [2.24, 0.02, 8.27], [9.22, 0.88, 5.7], [6.56, 1.67, 8.41], [3.19, 3.32, 1.01], [8.91, 7.51, 7.18], [3.48, 5.33, 6.59], [1.05, 3.69, 10.11], [6.71, 9.8, 1.59], [5.69, 3.78, 10.26]]}}, "density": {"method": "The volume that VASP's r²SCAN+rVV10 gave after the learned potential's quench.", "known_error": "It was 4% from the measured density (root mean square) in 45 oxide glasses and dense films.", "g_per_cm3": 3.0}, "thermal_conductivity": {"method": "Calculated by the harmonic theory of Allen and Feldman, in r²SCAN+rVV10 without spin, by our plane-wave PAW DFT code. That relaxed the cell's atoms again at its volume, to 0.003 eV/Å, and found its force constants by perturbation theory, at 500 eV and Γ. They were interpolated to 4×4×4 wavevectors, with the long-ranged forces of the Born charges. A mode's diffusivity sums its couplings to the others by the heat flux, and we gave that sum's delta function a Gaussian's standard deviation of 1.7 meV, which is four spacings of the lower half of the modes. The modes have Bose–Einstein statistics, and the structure is frozen at every temperature. Anharmonicity, the long free paths of sound waves, any electrons' heat and a film's interfaces are left out.", "known_error": "It usually reads low, and it failed its check on films. For about 55 bulk oxide glasses at room temperature, it gave a median 0.8 of the measured value, and 0.65 to 1.1 for eight in ten. About a quarter of those were measured as diffusivities, which we multiplied by our own heat capacities. For 19 oxide and nitride films the median was 0.8 too, but that range was 0.5 to 1.6, and it predicted the changes between one laboratory's films no better than assuming none. In–Zn and In–Ga–Zn oxides read 0.45 to 0.75, and no oxide of Hf or Zr could be checked. Other temperatures are nearly unchecked, and the cold values can be much lower still, as Si₃N₄'s was at 100 K.", "cautions": ["Some of these results are doubtful; see the notes after them."], "at_300_k_w_per_m_k": 1.33, "along_x_y_and_z_at_300_k_w_per_m_k": [1.38, 1.27, 1.34], "by_temperature_w_per_m_k": {"100 K": 0.486, "150 K": 0.788, "200 K": 1.02, "250 K": 1.2, "300 K": 1.33, "400 K": 1.51, "500 K": 1.62, "600 K": 1.69}, "notes_on_the_results": {"cautions": ["In this cell, halving or doubling the Gaussian changes the value at 100 K by 14%."]}}, "dielectric_response": {"method": "Perturbation theory in r²SCAN+rVV10 by our DFT code, on a shifted 2×2×2 mesh, with the ions' part from the harmonic modes at Γ. One soft mode can dominate that part in a cell.", "known_error": "These weren't themselves checked against measurements. In 356 oxide cells both constants were a median 2% above those of a method in VASP, whose static constant erred by about 25% against measured oxides. That one was 1.6 to 1.8 times too high for five of nine films with much La or Zr, and only 0.4 to 0.6 of the four highest measured constants, those of Nb₂O₅, SrTa₂O₆, LaLuO₃ and a bismuth borate.", "electronic_dielectric_constant": 3.88, "static_dielectric_constant": 8.47, "mean_born_charges_e": {"Mg": 2.17, "N": -2.41, "O": -2.01, "Si": 3.26}}, "run_times": ["r²SCAN+rVV10 relaxation, perturbation theory with a field and Allen–Feldman sums in our DFT code (101 atoms): 300 s on 16 vCPUs (AMD EPYC)."]}